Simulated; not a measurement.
{"formula": "CuCd(SeO3)2", "space_group": "P2_1/c", "property": "the band gap in LAK, TASK, mTASK or HLE17, semilocal stand-ins for a hybrid", "method": {"name": "a meta-GGA made for gaps, starting from the crystal as relaxed in r²SCAN", "program": "VASP 6.6.1", "settings": {"functional": "mTASK"}, "run_in": "mTASK", "in_general": "Each meta-GGA is self-consistent on the ground state's structure and magnetic order, without spin–orbit coupling. Against measured gaps, our mean signed errors for s–p semiconductors and for insulators over 4.5 eV were: TASK +0.1 and −0.5 eV, mTASK +0.4 and +0.5, LAK −0.2 and −2.4, HLE17 −0.3 and −1.7, and r²SCAN −0.6 and −2.5. All were low for oxides with empty d shells, and TASK averaged −0.7 in oxides and fluorides. VASP gives the levels, and our own scripts find the band edges. Any check in GPAW calls Libxc through a wrapper of our own for LAK and HLE17, and makes some of its PAW files afresh."}, "structure": {"cell": {"a": 7.495, "b": 10.497, "c": 7.285, "beta": 93.77}, "sites": [["Cu", "4e", 0.1842, 0.0837, 0.4755], ["Cd", "4e", 0.241, 0.0466, 0.0173], ["Se", "4e", 0.0657, 0.7217, 0.7471], ["Se", "4e", 0.4437, 0.6044, 0.1962], ["O", "4e", 0.0417, 0.6244, 0.9314], ["O", "4e", 0.0422, 0.6135, 0.5718], ["O", "4e", 0.141, 0.2063, 0.2726], ["O", "4e", 0.2842, 0.0134, 0.7101], ["O", "4e", 0.3678, 0.012, 0.3315], ["O", "4e", 0.4797, 0.633, 0.4236]], "relaxed_in": "r²SCAN", "starting_structure": "a measured one from the Crystallography Open Database"}, "values": {"band_gap_in_mTASK_in_eV": 2.1, "excess_of_the_least_direct_gap_over_the_band_gap_in_mTASK_in_eV": 0}, "notes_on_the_results": {"notes": ["Band gap in mTASK, by VASP, on the structure and in the magnetic order that r²SCAN gave: 2.10 eV, direct. That is in the zone of the magnetic cell, which is twice as large as the crystal's primitive cell and folds its bands.", "Band gap in r²SCAN itself, by our DFT code in the ground state: 1.74 eV, direct.", "Moments within atomic spheres in mTASK: Cu 0.72 μB (r²SCAN has 0.68)."]}, "run_times": {"this_calculation": ["VASP, mTASK ground state and band-edge search, including its r²SCAN start (80 atoms, 12 k-points, spin-polarised): 6.3 h on 60 vCPUs (Intel Xeon)."]}}